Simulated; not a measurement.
{"formula": "C8H18N2S", "space_group": "P-1", "property": "effective masses", "method": {"name": "r²SCAN+rVV10 without spin–orbit coupling or phonons, as the bare bands' conductivity masses, averaged over each edge's carriers at 300 K", "program": "The DFT code and BoltzTraP2 26.3.1"}, "notes": ["A carrier's mass is the harmonic mean over directions.", "The distance to the next band is the least at one k-point, among the states within 0.1 eV of the edge.", "A density-of-states mass gives the effective density of states at 300 K, and can lie under the conductivity mass where a band isn't parabolic.", "Values are capped at 50 mₑ. A heavier mass is only rough, and the interpolation's noise can make it far too light.", "Coordinates of k are in the reciprocal axes of the conventional cell.", "The remaining notes are on the crystal's structure and ground state.", "In a crystal of molecules, the gap in r²SCAN+rVV10 was typically 35 to 45% narrower than by G₀W₀ in our tests."], "values": {"electron_mass_mₑ": 9.0, "electron_masses_by_direction_mₑ": {"at 7° from a": 4.5, "at 8° from the normal to the ab plane": 14, "at 6° from b": 26}, "electron_density_of_states_mass_mₑ": 5.9, "effective_density_of_conduction_states_at_300_K_per_cm3": 3.6e+20, "conduction_bottom_at": "zone-boundary point k = (0.5, 0.5, 0.5)", "distance_to_the_next_conduction_band_eV": 0.56, "hole_mass_mₑ": 26, "hole_masses_by_direction_mₑ": {"at 14° from [111]": 16, "at 18° from the normal to the ac plane": 30, "at 26° from the normal to the bc plane": "over 50"}, "hole_density_of_states_mass_mₑ": 15, "effective_density_of_valence_states_at_300_K_per_cm3": 1.5e+21, "valence_top_at": "near k = (0.13, 0.41, −0.22)", "distance_to_the_next_valence_band_eV": 0.01}, "structure": {"cell": {"a": 5.848, "b": 9.136, "c": 9.729, "alpha": 71.92, "beta": 88.16, "gamma": 85.35}, "sites": [["C", "2i", 0.0014, 0.245, 0.1284], ["C", "2i", 0.0247, 0.5986, 0.7009], ["C", "2i", 0.1265, 0.285, 0.2463], ["C", "2i", 0.211, 0.146, 0.7664], ["C", "2i", 0.3544, 0.3522, 0.1884], ["C", "2i", 0.4537, 0.7802, 0.1219], ["C", "2i", 0.4661, 0.1755, 0.7493], ["C", "2i", 0.4974, 0.6931, 0.3899], ["H", "2i", 0.042, 0.6494, 0.9602], ["H", "2i", 0.0656, 0.4938, 0.7907], ["H", "2i", 0.0623, 0.4323, 0.3828], ["H", "2i", 0.108, 0.1654, 0.0856], ["H", "2i", 0.1574, 0.8076, 0.8287], ["H", "2i", 0.1102, 0.2515, 0.7681], ["H", "2i", 0.1844, 0.6482, 0.6555], ["H", "2i", 0.1539, 0.1122, 0.6755], ["H", "2i", 0.1792, 0.0552, 0.867], ["H", "2i", 0.2711, 0.7611, 0.1321], ["H", "2i", 0.3159, 0.6709, 0.4066], ["H", "2i", 0.3232, 0.4546, 0.0945], ["H", "2i", 0.4391, 0.3869, 0.2705], ["H", "2i", 0.4077, 0.412, 0.6177], ["H", "2i", 0.468, 0.2684, 0.1556], ["H", "2i", 0.4397, 0.2818, 0.5158], ["H", "2i", 0.4829, 0.8703, 0.0203], ["H", "2i", 0.4512, 0.3265, 0.8819], ["N", "2i", 0.1641, 0.1478, 0.3737], ["N", "2i", 0.4075, 0.9739, 0.2436], ["S", "2i", 0.2917, 0.9924, 0.3831]], "relaxed_in": "r²SCAN+rVV10", "starting_structure": "a measured one from the Crystallography Open Database"}, "ground_state": {"method": "r²SCAN+rVV10", "program": "dft", "energy_above_hull_meV_per_atom": 149, "magnetic_order": "none"}, "notes_on_the_results": {"notes": ["Holes, whose edge lies at a point near k = (0.13, 0.41, −0.22): 15.9 mₑ at 14° from [111], 30.2 at 18° from the normal to the ac plane and 52 at 26° from the normal to the bc plane, with a harmonic mean of 26.1. Their density-of-states mass, with all bands and valleys, is 15.1 mₑ. At the edge's own wavevector, the next band lies 0.11 eV lower. Among the states within 0.1 eV of the edge, that vertical distance falls to about 0.01 eV.", "The remaining notes are on the crystal's structure and ground state.", "Its volume ends 6% smaller than in the measured structure from which it began. The calculation leaves out thermal and zero-point expansion."], "on_the_method": {"known_error": "We have no test on crystals of molecules or on bands as narrow as its electrons' and holes', whose masses depend strongly on the functional, and whose real carriers often hop as small polarons."}}, "run_times": {"this_property": ["r²SCAN+rVV10 single point with band energies, 5 runs (58 atoms, 24 k-points): from 9 s (bands at 1 k-point) to 29 s (bands at 320 k-points) on 16 vCPUs, summing to 1.7 min.", "BoltzTraP2, band interpolation and Boltzmann transport (58 atoms, 5 bands, 328 irreducible k-points): 3 s on 4 vCPUs (AMD EPYC).", "Together these used 27 vCPU-minutes."]}}